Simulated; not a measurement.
{"series": "Guests making the same hops into vacancies of amorphous Ta₃₉Al₁₄N₄₇, in which only the guest changes", "guest": "Zr", "host": "amorphous Ta₃₉Al₁₄N₄₇", "what": "One Zr atom on a site of Ta, hopping into a vacancy of that site's element beside it. A real glass needn't diffuse by vacancies, which can close up, above all when it's warm.", "method": "Plane-wave PAW DFT in our DFT code, in neutral cells at the host's own lattice, with a Gaussian smearing of 0.1 eV and no vibrational terms. r²SCAN relaxed the atoms to about 0.025 eV/Å, and ran climbing-image elastic bands to 0.06, at the one k-point (¼, ¼, ¼) and without the program's default test that a top has only one unstable direction. Its energies are single points with a search for lower electronic states, on a shifted 2×2×2 mesh, with a smooth cutoff centred on 510 eV, and are extrapolated to no smearing. PBEsol and RPBE have the same structures, scaled to the host's volume in that functional, with no relaxation or search of their own, so a very low barrier can come out negative. They start from r²SCAN's state, or for a foreign guest from V to Ni afresh, with a moment on it.", "search": "The learned potential PET-MAD-S 1.6 tried 24 random vacancies, each with up to three of its nearest like atoms. 22 stayed open at both ends of a hop with a barrier, and each took its easiest such hop. r²SCAN ran 12 of them for the host's own atom, and these are among those that it confirmed. So they aren't a fair sample of all its sites, and probably favour that atom over a guest. A guest starts from that atom's band. The potential also relaxed three bowed paths for it, and r²SCAN ran the lowest that went another way, if that was about as low. Other neighbours' hops, and the vacancy's way back round the guest, weren't tried.", "definitions": "The substitution energy is that of exchanging a host atom for the guest, with both elements as reservoirs. It and the binding count from any lower state to which the host relaxed once its atom was put back (host_settled_by_eV). A vacancy's formation energy is against its own element too. The binding is positive where the guest makes the vacancy cheaper to form. The barrier is the path's top over its start. The activation over the host's own atom is the guest's barrier, less that atom's on the same hop and less the binding. An element's reference is its crystal, relaxed in each functional: hexagonal close-packed Zr; body-centred cubic Ta. A rate is (kT/h) exp(−barrier/kT), with that prefactor assumed, for a guest that is already at the start. It ignores the hop back, and so is no rate of diffusion. Neighbours lie within 0.45 Å of the sum of the two covalent radii. Charges and volumes are Bader's, and are null where the program warned of unstable basins at or beside the guest, and for Be, whose charges proved erratic. Moments are Hirshfeld's, and in a host that is otherwise no magnet a small one on the cell alone may be an artefact. atoms_near lists those within 3.6 Å of the guest, by their x, y and z from it in Å. band is at the one k-point, and gives each image's distance of the guest from its start in Å, and its energy in eV. Of the other bands, an unfinished one was usually stopped as too high, so its top is no saddle, and one to no well ends under 0.05 eV below its top. band's_warnings are the program's own codes. estimated_change_at_a_relaxed_volume_eV comes from the pressures and the bulk modulus, and isn't included in any value.", "lab_check": "This sort of host hasn't been checked. In metallic glasses, changes between guests in the main method's mean activation over the host's own atom missed those in measured activation energies of diffusion by 105% of their size.", "known_errors": "Sites differ, and one guest's barriers in one host scatter by a median 60% of their mean. A missed path leaves a barrier too high. Twice as many bowed paths from another seed moved 48 barriers by a mean of 0.000 eV (0.0% of their mean size). Going from the one k-point to the mesh moved 1309 barriers of voids and vacancies by a mean of 0.05 eV (5% of their mean size), and a 3×3×3 mesh then moved 16 voids' barriers by a mean of 0.02 eV (1% of their mean size). VASP's r²SCAN, on the same structures, differed from 23 barriers by a mean of 0.005 eV (0.5% of their mean size). The test of a top's order left 13 voids' barriers unchanged, 12 of them in metallic glasses. Three more, in trial cells of nitrides, gave no comparison, as the repeat found a lower start. No larger cell was tried.", "the_host": {"cells": "3 periodic cells with no surface, chosen from four or five for a low energy and no strong Bragg peak, though so small a cell can be partly ordered or demixed. Learned potentials quenched them from the melt (NEP89, under 1 GPa, at about 500 and 600 K/ps; PET-MAD-S 1.6 at about 200 K/ps), with springs to keep hot anions from pairing. The learned PET-MAD-S 1.6 annealed each briefly and kept whichever of 430 or more local disturbances, swaps of unlike atoms among them, lowered it, and r²SCAN relaxed it to about zero stress. Such a glass can still settle further, and a deposited film can be more porous, less pure or crystalline.", "atoms_in_a_cell": {"Al": 16, "N": 52, "Ta": 44}, "in_r²SCAN_without_spin": {"density_g_cm3": 11.05, "one_cell's_rough_bulk_modulus_GPa": 220, "states_at_the_Fermi_level_per_eV_and_atom": 0.23}}, "over_the_hops": {"on_Ta_sites": {"substitution_energy_eV": {"count": 4, "mean": {"r²SCAN": -0.99, "PBEsol": -0.93, "RPBE": -0.95}, "r²SCAN's_range": [-1.56, -0.67], "r²SCAN's_standard_error": 0.2, "methods'_agreement_beyond_0.05_eV": {"on_each_member's_sign": {"agree": 4, "disagree": 0}, "on_each_pair's_order": {"agree": 5, "disagree": 0, "too_close_to_tell": 1}}}, "binding_to_the_vacancy_eV": {"count": 4, "mean": {"r²SCAN": 0.13, "PBEsol": 0.11, "RPBE": 0.08}, "r²SCAN's_range": [-0.16, 0.35], "r²SCAN's_standard_error": 0.11, "methods'_agreement_beyond_0.05_eV": {"on_each_member's_sign": {"agree": 4, "disagree": 0}, "on_each_pair's_order": {"agree": 5, "disagree": 0, "too_close_to_tell": 1}}}, "barrier_eV": {"count": 4, "mean": {"r²SCAN": 1.06, "PBEsol": 1.11, "RPBE": 1.04}, "r²SCAN's_range": [0.08, 1.96], "r²SCAN's_standard_error": 0.39, "methods'_agreement_beyond_0.05_eV": {"on_each_member's_sign": {"agree": 4, "disagree": 0}, "on_each_pair's_order": {"agree": 6, "disagree": 0}}}, "activation_over_the_host's_own_atom_eV": {"count": 4, "mean": {"r²SCAN": -0.54, "PBEsol": -0.51, "RPBE": -0.48}, "r²SCAN's_range": [-1.05, 0.03], "r²SCAN's_standard_error": 0.24, "methods'_agreement_beyond_0.05_eV": {"on_each_member's_sign": {"agree": 3, "disagree": 0, "too_close_to_tell": 1}, "on_each_pair's_order": {"agree": 6, "disagree": 0}}}}}, "hops": [{"hop": 1, "cell": 1, "between_sites_of": "Ta", "barrier_eV": {"r²SCAN": 1.28, "PBEsol": 1.31, "RPBE": 1.28}, "end_over_start_eV": {"r²SCAN": -1.15, "PBEsol": -0.95, "RPBE": -0.99}, "substitution_energy_eV": {"r²SCAN": -0.71, "PBEsol": -0.67, "RPBE": -0.67}, "binding_to_the_vacancy_eV": {"r²SCAN": 0.15, "PBEsol": 0.14, "RPBE": 0.11}, "activation_over_the_host's_own_atom_eV": {"r²SCAN": -0.82, "PBEsol": -0.79, "RPBE": -0.77}, "barrier_of_the_host's_own_atom_eV": {"r²SCAN": 1.95, "PBEsol": 1.96, "RPBE": 1.94}, "vacancy's_formation_energy_with_no_guest_eV": {"r²SCAN": 3.14, "PBEsol": 3.39, "RPBE": 2.72}, "log10_of_the_hop's_rate_per_s": {"100 °C": {"r²SCAN": -4.5, "PBEsol": -4.8, "RPBE": -4.3, "spread": 0.5}, "400 °C": {"r²SCAN": 3.5, "PBEsol": 3.3, "RPBE": 3.6, "spread": 0.3}}, "in_r²SCAN": {"with_no_vacancy": {"distance_from_the_site_Å": 0.1, "neighbours": {"Al": {"count": 1, "shortest_Å": 3.16, "mean_Å": 3.16}, "N": {"count": 4, "shortest_Å": 2.22, "mean_Å": 2.32}, "Ta": {"count": 11, "shortest_Å": 2.96, "mean_Å": 3.15}}, "charge_e": 1.55, "volume_Å³": 13.5, "moment_μB": 0.0}, "at_the_start": {"neighbours": {"Al": {"count": 1, "shortest_Å": 3.17, "mean_Å": 3.17}, "N": {"count": 4, "shortest_Å": 2.2, "mean_Å": 2.31}, "Ta": {"count": 10, "shortest_Å": 2.92, "mean_Å": 3.19}}, "charge_e": 1.66, "volume_Å³": 14.1, "moment_μB": 0.0, "atoms_near": "N -1.96 0.33 0.95; N 1.71 -1.23 0.70; N 0.94 -0.36 -1.98; N -1.74 -1.00 -1.64; Ta -2.53 -1.45 0.16; Ta -1.59 2.26 1.27; Ta 0.80 3.01 -0.14; Ta -0.33 -2.62 1.70; Ta 2.59 -1.33 -1.23; Ta -1.27 -0.13 2.89; Al 0.90 1.29 -2.75; Ta -0.24 -1.91 -2.57; Ta 3.05 0.45 0.96; Ta 0.96 2.06 2.45; Ta 1.71 -0.93 2.96"}, "at_the_top": {"neighbours": {"Al": {"count": 1, "shortest_Å": 2.79, "mean_Å": 2.79}, "N": {"count": 4, "shortest_Å": 2.15, "mean_Å": 2.32}, "Ta": {"count": 9, "shortest_Å": 2.91, "mean_Å": 3.37}}, "charge_e": 1.81, "volume_Å³": 14.2, "moment_μB": 0.0, "atoms_near": "N -1.52 -0.10 1.52; N 1.44 -0.82 -1.44; N -1.32 -1.47 -1.08; N -0.29 1.32 -2.31; Al 1.48 0.85 -2.21; Ta -1.13 1.85 1.95; Ta 1.26 2.60 0.48; Ta -2.06 -1.94 0.78; Ta 0.26 -2.39 -1.95; N 2.27 -1.84 1.40; Ta -0.77 -0.63 3.39; Ta 3.01 -1.83 -0.54"}, "moving_most_across_the_top": "the guest", "at_the_end": {"neighbours": {"Al": {"count": 3, "shortest_Å": 2.88, "mean_Å": 3.05}, "N": {"count": 4, "shortest_Å": 2.11, "mean_Å": 2.21}, "Ta": {"count": 10, "shortest_Å": 2.9, "mean_Å": 3.4}}, "charge_e": 1.95, "volume_Å³": 12.6, "moment_μB": 0.0}, "jump_Å": 2.73, "neighbours_left_behind": 8, "other_atoms_that_moved_over_1_Å": [], "band": [[0.0, 0.0], [0.3, 0.44], [0.9, 1.25], [1.4, 0.88], [1.8, 0.32], [2.2, -0.38], [2.5, -1.04], [2.7, -1.23]], "moved_with_spin": false, "rise_in_the_cell's_pressure_from_start_to_top_GPa": 0.05, "estimated_change_at_a_relaxed_volume_eV": {"barrier": 0.0}}}, {"hop": 2, "cell": 1, "between_sites_of": "Ta", "barrier_eV": {"r²SCAN": 0.08, "PBEsol": 0.06, "RPBE": 0.14}, "end_over_start_eV": {"r²SCAN": -1.99, "PBEsol": -2.17, "RPBE": -1.81}, "substitution_energy_eV": {"r²SCAN": -1.02, "PBEsol": -0.95, "RPBE": -0.98}, "binding_to_the_vacancy_eV": {"r²SCAN": 0.35, "PBEsol": 0.31, "RPBE": 0.28}, "activation_over_the_host's_own_atom_eV": {"r²SCAN": -1.05, "PBEsol": -0.92, "RPBE": -0.87}, "barrier_of_the_host's_own_atom_eV": {"r²SCAN": 0.77, "PBEsol": 0.67, "RPBE": 0.74}, "vacancy's_formation_energy_with_no_guest_eV": {"r²SCAN": 3.38, "PBEsol": 4.07, "RPBE": 2.87}, "log10_of_the_hop's_rate_per_s": {"100 °C": {"r²SCAN": 11.9, "PBEsol": 12.1, "RPBE": 10.9, "spread": 1.2}, "400 °C": {"r²SCAN": 12.6, "PBEsol": 12.7, "RPBE": 12.1, "spread": 0.6}}, "in_r²SCAN": {"with_no_vacancy": {"distance_from_the_site_Å": 0.1, "neighbours": {"Al": {"count": 2, "shortest_Å": 2.91, "mean_Å": 2.94}, "N": {"count": 5, "shortest_Å": 2.13, "mean_Å": 2.27}, "Ta": {"count": 7, "shortest_Å": 2.91, "mean_Å": 3.1}}, "charge_e": 1.75, "volume_Å³": 12.6, "moment_μB": 0.0}, "at_the_start": {"neighbours": {"Al": {"count": 2, "shortest_Å": 2.85, "mean_Å": 2.91}, "N": {"count": 5, "shortest_Å": 2.19, "mean_Å": 2.22}, "Ta": {"count": 6, "shortest_Å": 2.99, "mean_Å": 3.21}}, "charge_e": 2.1, "volume_Å³": 12.3, "moment_μB": 0.0, "atoms_near": "N -1.61 0.77 -1.27; N 0.42 -0.90 -1.95; N 1.04 -0.58 1.85; N 1.79 1.32 0.00; N -1.83 -0.25 1.34; Al -0.45 0.57 -2.76; Al 2.92 0.01 -0.55; Ta -2.89 -0.65 -0.37; Ta 0.51 -2.66 1.56; Ta 1.83 1.42 2.11; Ta -0.71 -2.60 -1.60; Ta -0.69 -0.38 3.06; N -1.12 2.63 1.59; N 0.46 2.10 -2.81"}, "at_the_top": {"neighbours": {"Al": {"count": 2, "shortest_Å": 2.82, "mean_Å": 2.95}, "N": {"count": 6, "shortest_Å": 2.12, "mean_Å": 2.3}, "Ta": {"count": 6, "shortest_Å": 3.0, "mean_Å": 3.31}}, "charge_e": 2.25, "volume_Å³": 11.8, "moment_μB": 0.0, "atoms_near": "N -1.56 0.40 -1.38; N 1.95 0.99 -0.02; N -1.74 -0.64 1.28; N 1.09 -0.93 1.73; N 0.58 -1.22 -1.83; N -0.89 2.13 1.44; Al -0.32 0.15 -2.80; Ta -2.79 -1.01 -0.44; Ta 1.95 1.07 2.07; Al 3.00 -0.38 -0.58; Ta -0.59 -0.74 3.01; N 0.57 1.69 -2.82; Ta -0.57 -2.91 -1.66; Ta 0.55 -3.04 1.55"}, "moving_most_across_the_top": "the guest", "at_the_end": {"neighbours": {"Al": {"count": 1, "shortest_Å": 2.89, "mean_Å": 2.89}, "N": {"count": 6, "shortest_Å": 2.12, "mean_Å": 2.21}, "Ta": {"count": 5, "shortest_Å": 3.02, "mean_Å": 3.19}}, "charge_e": 2.38, "volume_Å³": 10.9, "moment_μB": 0.0}, "jump_Å": 2.32, "neighbours_left_behind": 9, "other_atoms_that_moved_over_1_Å": [], "band": [[0.0, 0.0], [0.2, 0.05], [0.4, 0.06], [0.8, 0.0], [1.1, -0.04], [1.4, -0.18], [1.7, -0.69], [2.0, -1.23], [2.3, -1.73], [2.3, -2.0], [2.3, -2.04]], "moved_with_spin": false, "rise_in_the_cell's_pressure_from_start_to_top_GPa": -0.43, "estimated_change_at_a_relaxed_volume_eV": {"barrier": 0.02}}}, {"hop": 3, "cell": 2, "between_sites_of": "Ta", "barrier_eV": {"r²SCAN": 0.92, "PBEsol": 1.23, "RPBE": 0.95}, "end_over_start_eV": {"r²SCAN": -1.33, "PBEsol": -1.15, "RPBE": -1.16}, "substitution_energy_eV": {"r²SCAN": -1.56, "PBEsol": -1.44, "RPBE": -1.45}, "binding_to_the_vacancy_eV": {"r²SCAN": -0.16, "PBEsol": -0.2, "RPBE": -0.15}, "activation_over_the_host's_own_atom_eV": {"r²SCAN": 0.03, "PBEsol": 0.02, "RPBE": -0.03}, "barrier_of_the_host's_own_atom_eV": {"r²SCAN": 1.05, "PBEsol": 1.41, "RPBE": 1.13}, "vacancy's_formation_energy_with_no_guest_eV": {"r²SCAN": 2.57, "PBEsol": 2.83, "RPBE": 1.99}, "log10_of_the_hop's_rate_per_s": {"100 °C": {"r²SCAN": 0.4, "PBEsol": -3.7, "RPBE": 0.1, "spread": 4.1}, "400 °C": {"r²SCAN": 6.2, "PBEsol": 4.0, "RPBE": 6.1, "spread": 2.2}}, "in_r²SCAN": {"with_no_vacancy": {"distance_from_the_site_Å": 0.0, "neighbours": {"N": {"count": 6, "shortest_Å": 2.23, "mean_Å": 2.3}, "Ta": {"count": 8, "shortest_Å": 2.97, "mean_Å": 3.22}}, "charge_e": 2.02, "volume_Å³": 12.7, "moment_μB": 0.0}, "at_the_start": {"neighbours": {"N": {"count": 6, "shortest_Å": 2.04, "mean_Å": 2.25}, "Ta": {"count": 8, "shortest_Å": 3.05, "mean_Å": 3.34}}, "charge_e": 2.25, "volume_Å³": 11.9, "moment_μB": 0.0, "atoms_near": "N 0.78 -1.51 1.13; N -0.82 0.83 1.82; N 1.93 0.64 -0.92; N -2.19 0.40 -0.56; N 0.02 -0.71 -2.25; N -0.02 2.32 -0.72; Ta 0.79 1.48 -2.54; Ta -0.04 2.68 1.49; Ta -2.04 -0.60 -2.25; Ta 2.06 -1.16 -2.09; Ta 2.61 -2.04 0.63; Ta -2.13 2.48 -0.92; Al 0.08 -3.19 1.54; N 1.65 2.15 2.35"}, "at_the_top": {"neighbours": {"N": {"count": 6, "shortest_Å": 1.96, "mean_Å": 2.31}, "Ta": {"count": 6, "shortest_Å": 2.96, "mean_Å": 3.28}}, "charge_e": 2.35, "volume_Å³": 11.5, "moment_μB": 0.0, "atoms_near": "N -0.20 -1.92 -0.35; N -1.97 0.72 0.10; N 0.48 1.98 0.68; N 2.31 -0.44 -0.06; N 0.68 0.36 -2.34; N -1.23 -0.65 2.50; Ta -1.29 2.64 -0.30; Ta 1.62 -2.36 -1.05; N 1.65 -0.52 2.53; Ta 2.51 1.29 1.51; Ta 2.61 0.59 -1.82; Ta -2.98 0.07 1.56; Al 2.74 -1.55 1.41"}, "moving_most_across_the_top": "the guest", "at_the_end": {"neighbours": {"Al": {"count": 1, "shortest_Å": 3.14, "mean_Å": 3.14}, "N": {"count": 6, "shortest_Å": 2.03, "mean_Å": 2.23}, "Ta": {"count": 6, "shortest_Å": 3.05, "mean_Å": 3.25}}, "charge_e": 2.3, "volume_Å³": 11.3, "moment_μB": 0.0}, "jump_Å": 2.82, "neighbours_left_behind": 9, "other_atoms_that_moved_over_1_Å": [], "band": [[0.0, 0.0], [0.1, 0.08], [0.5, 0.55], [0.9, 0.82], [1.4, 0.58], [1.5, 0.49], [1.6, 0.59], [2.0, 0.98], [2.6, -0.56], [2.8, -1.19], [2.8, -1.29]], "moved_with_spin": false, "rise_in_the_cell's_pressure_from_start_to_top_GPa": 0.49, "estimated_change_at_a_relaxed_volume_eV": {"barrier": -0.01}}}, {"hop": 4, "cell": 3, "between_sites_of": "Ta", "barrier_eV": {"r²SCAN": 1.96, "PBEsol": 1.86, "RPBE": 1.8}, "end_over_start_eV": {"r²SCAN": 0.55, "PBEsol": 1.14, "RPBE": 0.57}, "substitution_energy_eV": {"r²SCAN": -0.67, "PBEsol": -0.67, "RPBE": -0.69}, "binding_to_the_vacancy_eV": {"r²SCAN": 0.19, "PBEsol": 0.2, "RPBE": 0.09}, "activation_over_the_host's_own_atom_eV": {"r²SCAN": -0.32, "PBEsol": -0.35, "RPBE": -0.25}, "barrier_of_the_host's_own_atom_eV": {"r²SCAN": 2.09, "PBEsol": 2.01, "RPBE": 1.96}, "vacancy's_formation_energy_with_no_guest_eV": {"r²SCAN": 1.34, "PBEsol": 1.52, "RPBE": 1.1}, "log10_of_the_hop's_rate_per_s": {"100 °C": {"r²SCAN": -13.5, "PBEsol": -12.2, "RPBE": -11.4, "spread": 2.1}, "400 °C": {"r²SCAN": -1.5, "PBEsol": -0.8, "RPBE": -0.3, "spread": 1.2}}, "in_r²SCAN": {"with_no_vacancy": {"distance_from_the_site_Å": 0.1, "neighbours": {"Al": {"count": 1, "shortest_Å": 3.27, "mean_Å": 3.27}, "N": {"count": 4, "shortest_Å": 2.14, "mean_Å": 2.18}, "Ta": {"count": 9, "shortest_Å": 2.88, "mean_Å": 3.1}}, "charge_e": null, "moment_μB": 0.0}, "at_the_start": {"neighbours": {"Al": {"count": 1, "shortest_Å": 3.3, "mean_Å": 3.3}, "N": {"count": 4, "shortest_Å": 2.19, "mean_Å": 2.23}, "Ta": {"count": 8, "shortest_Å": 2.95, "mean_Å": 3.14}}, "charge_e": 1.72, "volume_Å³": 13.7, "moment_μB": 0.0, "atoms_near": "N -1.56 -1.30 0.81; N 1.01 0.76 -1.79; N -0.40 1.84 1.16; N 0.26 -1.81 -1.41; Ta -2.33 1.72 0.52; Ta 2.15 -0.65 2.01; Ta -0.63 -3.02 0.00; Ta 2.34 -1.95 -0.55; Ta 2.85 0.83 -0.88; Ta 1.37 1.73 2.17; Ta -0.01 -0.71 -3.09; Al -0.89 -1.81 2.61"}, "at_the_top": {"neighbours": {"N": {"count": 2, "shortest_Å": 2.1, "mean_Å": 2.13}, "Ta": {"count": 8, "shortest_Å": 2.91, "mean_Å": 3.13}}, "charge_e": 1.51, "volume_Å³": 15.8, "moment_μB": 0.0, "atoms_near": "N -0.68 0.93 1.75; N 1.21 -0.95 -1.51; Ta -2.62 0.57 1.11; Ta 2.87 -0.21 -0.44; Ta -2.03 0.45 -2.13; N 2.47 1.38 1.08; Ta 1.09 0.70 2.79; Ta 1.16 0.66 -2.83; N -0.24 -3.01 -1.01; Ta -0.29 -1.86 -2.64; Ta 1.74 -2.77 -0.39; N -1.88 -2.34 1.41; Ta 1.83 -1.71 2.42; Al -2.16 2.83 -0.34"}, "moving_most_across_the_top": "the guest", "at_the_end": {"neighbours": {"Al": {"count": 2, "shortest_Å": 2.81, "mean_Å": 2.85}, "N": {"count": 3, "shortest_Å": 2.13, "mean_Å": 2.28}, "Ta": {"count": 10, "shortest_Å": 2.96, "mean_Å": 3.26}}, "charge_e": 1.56, "volume_Å³": 13.7, "moment_μB": 0.0}, "jump_Å": 2.33, "neighbours_left_behind": 6, "other_atoms_that_moved_over_1_Å": [], "band": [[0.0, 0.0], [0.1, 0.21], [1.2, 1.98], [2.1, 1.16], [2.3, 1.06], [2.4, 0.68], [2.3, 0.82], [2.2, 0.52], [2.4, 0.75], [2.4, 0.67], [2.3, 0.63]], "band's_warnings": ["neb_end_point"], "moved_with_spin": false, "rise_in_the_cell's_pressure_from_start_to_top_GPa": 0.45, "estimated_change_at_a_relaxed_volume_eV": {"barrier": 0.01}}}], "run_times": ["r²SCAN relaxations and elastic bands in our DFT code, for a hop into a vacancy, 4 runs (111 atoms): 35 to 70 s each on one H200.", "searches for lower electronic states, and single points in r²SCAN, PBEsol and RPBE, in our DFT code, 7 runs (111 to 112 atoms): 40 to 117 s each on one H200.", "a search for paths on the learned potential PET-MAD-S 1.6, 4 runs (111 atoms): 582 to 719 s each on 4 vCPUs (AMD EPYC).", "r²SCAN relaxations and elastic bands in our DFT code, for a hop into a vacancy, 4 runs (111 atoms): 28 to 123 s each on one H100.", "searches for lower electronic states, and single points in r²SCAN, PBEsol and RPBE, in our DFT code, 8 runs (111 to 112 atoms): 39 to 132 s each on one H100.", "r²SCAN relaxations in our DFT code, of a guest on the host's site, 4 runs (112 atoms): 171 to 261 s each on 8 vCPUs (AMD EPYC 9755, Intel Xeon Platinum 8488C).", "r²SCAN relaxation of an element's crystal in our DFT code, 2 runs (1 to 2 atoms): 11 to 12 s each on 8 vCPUs (AMD EPYC).", "PBEsol relaxation of an element's crystal in our DFT code, 2 runs (1 to 2 atoms): 8 s each on 8 vCPUs (AMD EPYC).", "RPBE relaxation of an element's crystal in our DFT code, 2 runs (1 to 2 atoms): 9 s each on 8 vCPUs (AMD EPYC)."]}